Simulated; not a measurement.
{"formula": "Hf2CrIr", "space_group": "P4/mmm", "property": "magnetocrystalline anisotropy and orbital moments", "method": {"name": "r²SCAN with spin–orbit coupling, in the projected form, by second variation, summed by tetrahedra", "program": "dft", "known_error": "On 20 ferromagnetic metals in our tests, given their measured structures and orders, it had the measured easy direction for 16 and the anisotropy constant within a factor of two for 10, but another order can reverse its sign. r²SCAN has no unique form for spins that can tilt. On 60 random magnets with small cells, in the DFT code but with smearing, older PAW data and coarser k-meshes, the spin–orbit part in its multicollinear form, which we trust less, differed from the projected form's by a median of 21%, and had the other sign for 6. In the projected form, second variation came within 10% of self-consistent runs for 56 of the 58 of those that had both."}, "notes": ["With so heavy an element, second variation can be a third off a self-consistent result.", "The anisotropy is for 0 K, and includes the dipolar energy. We haven't tested the orbital moments against measurements.", "The remaining notes are on the crystal's structure and ground state.", "r²SCAN puts the magnetic metals Cr, Fe and Co too low in energy beside many of their compounds, so one that has been made can seem unstable, most of all where that element is among its competing phases.", "r²SCAN can give a metal moments that are too large, or that the real one lacks, and can choose the wrong order."], "structure": {"cell": {"a": 4.587, "c": 3.225}, "sites": [["Hf", "2e", 0, 0.5, 0.5], ["Cr", "1a", 0, 0, 0], ["Ir", "1c", 0.5, 0.5, 0]], "relaxed_in": "r²SCAN", "starting_structure": "a calculated one from the Alexandria database"}, "values": {"anisotropy_constant_MJ_per_m3": 0.73, "anisotropy_energy_meV_per_magnetic_atom": 0.31, "easy_axis": "c", "direction_is_clear_of_the_k_point_error": true, "spin_magnetisation_T": 0.18, "orbital_moments_μB": {"spins along c": {"Hf": -0.037, "Cr": -0.039, "Ir": 0.015}, "spins along a": {"Hf": -0.023, "Cr": -0.048, "Ir": 0.01}}}, "ground_state": {"method": "r²SCAN", "program": "dft", "energy_above_hull_meV_per_atom": 121, "magnetic_order": "ferromagnetic"}, "notes_on_the_results": {"notes": ["Spin–orbit coupling is added to the collinear state by second variation. In r²SCAN the spin moments within atomic spheres are Hf −0.16, Cr 1.48 μB.", "The easy axis is c. Spins at right angles to it, along a, cost 0.307 meV per magnetic atom more, so K = 0.73 MJ/m³, to within about 0.10 from the k-points and how they are summed.", "In meV per magnetic atom, the energy along a less that along c is made of +0.218 from spin–orbit coupling in second variation with smearing, +0.082 from removing the smearing and +0.008 from the dipolar fields between the atoms (without a sample's shape). Half the change in each element's spin–orbit energy is Hf +0.141, Cr −0.086, Ir −0.061. That splits what two elements cause together equally between them, and would add up to the first part if second order were exact. Here the shares add up to −0.006, which is far from it, so they are at best a rough guide to which element causes the anisotropy.", "Orbital moments are means over a site's atoms, projected on orthogonalised (Löwdin) atomic orbitals, in second variation, and positive where parallel to the atom's spin.", "The anisotropy field 2|K|/M would be 10.4 T and the hardness 5.43, but no field, magnetic hardness or energy product is given as a value where μ₀M is under 0.2 T.", "The dipolar part is summed over the spin density of the run without spin–orbit coupling. It leaves out each atom's field on itself, taking an atom to be all the points that lie nearest to it.", "In its projected form, r²SCAN sees the spin density only along the direction that is being tested, so a tilt of the spins away from that direction has no exchange field.", "By the DFT code's own check, second variation's spin–orbit part may be off even in sign, through terms of higher order in the coupling or too coarse a k-mesh.", "The finest k-mesh has 13,824 points. The directions' energies are summed on it by tetrahedra, which have no smearing but converge more slowly with the k-mesh. The density, the spin and orbital moments and the elements' shares have a Gaussian smearing of 0.1 eV. The PAW data and the cutoff, of 627 eV, are the defaults of the DFT code."]}, "run_times": {"this_property": ["r²SCAN single point (4 atoms, 512 k-points, spin-polarised): 10 s on 4 vCPUs (Intel Xeon).", "NumPy and SciPy, dipolar sum over the spin density: 1 s on 4 vCPUs (Intel Xeon).", "r²SCAN single point with force-theorem magnetic anisotropy, continued from the converged state, 2 runs (4 atoms, 512 k-points, spin-polarised): 81 s (4,096-point k-mesh for the non-self-consistent bands) and 2.7 min (13,824-point k-mesh for the non-self-consistent bands) on 4 vCPUs (Intel Xeon).", "Together these used 17 vCPU-minutes."]}}